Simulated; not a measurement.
{"formula": "ScMn2Pt3", "space_group": "C2/m", "property": "altermagnetism and spin splitting", "method": {"name": "r²SCAN", "program": "dft", "known_error": "Its classing of a given order agreed with a second analysis for all 137 antiferromagnets in our tests, so it is as sure as the calculated order and structure."}, "notes": ["The values leave out spin–orbit coupling.", "The remaining notes are on the crystal's structure and ground state.", "r²SCAN can give a metal moments that are too large, or that the real one lacks, and can choose the wrong order.", "r²SCAN's large moments on Mn made several metals' volumes over 5% too large in our tests."], "caution": "The crystal's structure or ground state is in some doubt; see the notes after the results.", "structure": {"cell": {"a": 7.463, "b": 4.665, "c": 11.007, "beta": 96.61}, "sites": [["Sc", "4i", 0.3381, 0, 0.1698], ["Mn", "2a", 0, 0, 0], ["Mn", "2c", 0, 0, 0.5], ["Mn", "4i", 0.3231, 0, 0.6592], ["Pt", "4i", 0.0057, 0, 0.2542], ["Pt", "4i", 0.3309, 0, 0.9157], ["Pt", "4i", 0.3367, 0, 0.4178]], "relaxed_in": "r²SCAN", "starting_structure": "a calculated one from the Alexandria database"}, "values": {"is_altermagnet": false, "largest_spin_moment_within_a_sphere_μB": 4.17}, "ground_state": {"method": "r²SCAN", "program": "dft", "energy_above_hull_meV_per_atom": 41, "magnetic_order": "antiferromagnetic"}, "notes_on_the_results": {"notes": ["In the calculated order, spins are opposed in all of the Mn2–Mn3 pairs at 2.81 Å and in none at 3.28 Å. An element's sites are numbered as they come in the structure. The real crystal's pattern can be another.", "It isn't an altermagnet, since a translation takes one spin's atoms to the other's, which makes the two spins' bands the same at every k-point. None of the orders that were searched is one.", "The remaining notes are on the crystal's structure and ground state.", "The crystal's relaxation began in space group P-3m1 with 12 atoms in the primitive cell, and didn't keep that symmetry.", "Against the structure on which the magnetic orders were first compared, the lowest one's relaxation strains the crystal by up to 8.4% and shifts atoms by up to 0.09 Å."]}}